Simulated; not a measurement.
{"reaction": "TiCp(OMe)3 + NH3 → Ti(NH2)(OMe)3 + CpH", "what": "Exchange of Cp in (cyclopentadienyl)trimethoxotitanium with NH3, in the gas", "ligands": {"Cp": "cyclopentadienyl", "OMe": "methoxo", "NH2": "amido"}, "about": "Each species is calculated as one uncharged molecule in vacuum, in its lowest form found, whatever its form in a real solid, liquid or vapour. Molecules are chosen to fill series, and some have never been made.", "series": ["Exchange of X in Ti(OMe)3X with NH3, in the gas", "Exchange of Cp in TiCp(OMe)3 with a co-reactant, in the gas"], "method": {"program": "The DFT code, in Gaussian basis sets, with all electrons and scalar relativity (X2C).", "structures": "Shapes, conformers and spins were searched with the learned potential OrbMol-v2. The lowest few of each spin were then relaxed in PBE0-D3(BJ), which also gave the harmonic vibrations. That used x2c-TZVPPall on C and H, and the energies' basis on other atoms.", "energies": "Single points on those structures, each with a search for lower electronic states, in x2c-TZVPPall (quadruple zeta from K on) with added diffuse functions, and with no counterpoise correction. Open shells are unrestricted, and so is a singlet where that lowers it. Each species has the spin that is lowest in ωB97M-V, which is the main method. ωB97M(2) is a double hybrid.", "CCSD(T)": "On restricted Hartree–Fock orbitals, in x2c-TZVPPall, plus MP2's change on going to x2c-QZVPPall with added diffuse functions. Hf to Hg instead have cc-pwCVTZ-PP and cc-pwCVQZ-PP, with core potentials. The valence is correlated, with any shells just under it, and the rest is frozen. It isn't extrapolated to a complete basis.", "thermal_terms": "An ideal gas at 1 bar, of rigid rotors with PBE0-D3(BJ)'s unscaled harmonic vibrations. The entropy of modes under about 100 cm⁻¹ is damped by Grimme's formula. Only one conformer counts, so entropies and free energies of floppy molecules are rough. All the methods share these terms, and the spin–orbit shift.", "charges_and_bond_orders": "Intrinsic charges and spin populations come from the DFT code's own form of intrinsic atomic orbitals, and bond orders are Wiberg–Mayer indices in similar orbitals.", "spin_orbit_coupling": "Only degenerate radicals' first-order lowering is counted, from their PBE0 orbitals, or for a free atom from the DFT code's built-in PBE atom."}, "check_against_measurements": "This reaction counts as unchecked, as the check had too few cases like it. On 30 measured exchange enthalpies (nearly all the mean, per ligand, of replacing all of a centre's halides, methyls or hydrides with HF or water), ωB97M-V is off by a mean of 5 kJ/mol (11%), and passes the marks that were set beforehand.", "check_of_the_search": "Of 139 random reactions that were searched again, with 2.5 times the effort and other random starts, 0 of 263 species and 2 of 32 saddles came out over 4 kJ/mol lower. The largest fall in a barrier was 41 kJ/mol (13%). The reaction enthalpies moved by a mean of 0.1 kJ/mol (0.04%). That leaves out 1 whose repeat hadn't ended.", "products_less_reactants": {"enthalpy_at_298_K_kJ_per_mol": {"ωB97M-V": 63.2, "PBE0-D3(BJ)": 65.8, "r²SCAN-D4": 67.5, "ωB97M(2)": 76.2, "CCSD(T)": 70.9}, "agreement": "The 5 values agree on its sign. They span 13 kJ/mol, or 21% of ωB97M-V's.", "its_parts_kJ_per_mol": {"ωB97M-V electronic energy": 68.8, "spin–orbit shift": 0.0, "PBE0-D3(BJ) zero-point energy": -5.2, "heating to 298 K": -0.5}, "PBE0-D3(BJ)_entropy_at_298_K_J_per_mol_K": 48, "ωB97M-V_Gibbs_energy_at_1_bar_kJ_per_mol": {"298 K": 49, "500 K": 40, "700 K": 31}, "D3(BJ)_dispersion's_part_of_PBE0's_value_kJ_per_mol": 16.0}, "barrier": {"path": "One step, in the reactant's spin, in which one molecule of the co-reactant binds to the centre, and passes a hydrogen to the leaving ligand's donor atom. No other mechanism was searched, and one may be faster. Any complex of the two reactants isn't calculated here. Where a Lewis acid meets a base such as NH3 or H2O, the barrier from their complex can be higher by 100 kJ/mol or more.", "search": "It's the lowest found in 40 tries with the learned potential OrbMol-v2, refined in PBE0-D3(BJ). Only the potential's own saddle, which lies close by, was followed downhill to both sides.", "check_against_measurements": "This kind of step is unchecked, as the check had no such case. A check on 9 measured activation energies (of β-hydride elimination from alkyls of B, Al and Ga, and of the decay of SiH4, Si2H6 and GeH4) missed its marks, as only 5 gave a saddle in PBE0. With ωB97M-V added for such saddles, 9 of the same cases give one, and ωB97M-V is off by a mean of 10 kJ/mol (6.3%), and most on Si2H6, whose saddle lies under its products. Its changes between like molecules are 83% off, and too few are clear for a verdict.", "from_the_separate_reactants_to_the_saddle_without_tunnelling": {"enthalpy_at_298_K_kJ_per_mol": {"ωB97M-V": 123.5, "PBE0-D3(BJ)": 106.6, "r²SCAN-D4": 101.6, "ωB97M(2)": 132.5, "CCSD(T)": 127.9}, "agreement": "The 5 values agree on its sign. They span 31 kJ/mol, or 25% of ωB97M-V's.", "its_parts_kJ_per_mol": {"ωB97M-V electronic energy": 135.5, "spin–orbit shift": 0.0, "PBE0-D3(BJ) zero-point energy": -9.4, "heating to 298 K": -2.7}, "PBE0-D3(BJ)_entropy_at_298_K_J_per_mol_K": -140, "ωB97M-V_Gibbs_energy_at_1_bar_kJ_per_mol": {"298 K": 165, "500 K": 195, "700 K": 225}, "D3(BJ)_dispersion's_part_of_PBE0's_value_kJ_per_mol": -10.9}, "saddle_in_PBE0-D3(BJ)": {"imaginary_wavenumber_cm⁻¹": 1132, "breaking": [{"bond": "N–H", "length_Å": 1.386, "order": 0.39}, {"bond": "Ti–C", "length_Å": 3.88, "order": 0.04}], "forming": [{"bond": "C–H", "length_Å": 1.355, "order": 0.43}, {"bond": "Ti–N", "length_Å": 2.012, "order": 0.68}], "moving_hydrogen's_intrinsic_charge_e": 0.27, "centre's_intrinsic_charge_e": 1.5, "atoms_Å": "Ti 0.000 0.000 0.000; C -3.822 -0.244 0.624; C -3.991 -0.459 -0.795; C -3.327 0.538 -1.460; C -2.807 1.461 -0.494; C -3.176 1.033 0.761; H -4.449 -0.690 1.386; H -4.472 -1.318 -1.242; H -3.201 0.612 -2.531; H -2.259 2.366 -0.724; H -2.937 1.509 1.701; C -0.202 0.996 -2.937; O -0.017 0.327 -1.733; H -0.598 0.305 -3.687; H 0.750 1.396 -3.297; H -0.911 1.819 -2.817; C -0.160 2.583 1.710; O 0.072 1.324 1.173; H -0.296 2.505 2.792; H -1.058 3.035 1.278; H 0.693 3.240 1.517; C 2.314 -1.763 -0.502; O 1.538 -0.888 0.257; H 2.220 -1.556 -1.574; H 3.366 -1.660 -0.219; H 2.012 -2.801 -0.323; N -1.354 -1.408 0.479; H -2.628 -0.886 0.638; H -1.157 -1.892 1.348; H -1.474 -2.120 -0.233"}}, "rates": {"method": "Transition-state theory for this one path, with no tunnelling or recrossing, for a free precursor molecule in 100 Pa of the co-reactant. It's capped where the step or its reverse would outrun the collisions of hard spheres 5 Å across. Where the two bind by over about 90 kJ/mol, most of the precursor can be held as their complex, and reacts more slowly than this. It's the forward rate alone, in the high-pressure limit, so a small molecule at a reactor's pressure can be far slower, and a surface far faster. The rates aren't checked against measurements, and an error of 10 kJ/mol changes one 8-fold at 300 °C. The methods share their entropies, whose error can be tenfold too, and isn't in the spread.", "200 °C": {"log10_of_the_rate_per_s": {"ωB97M-V": -11.1, "PBE0-D3(BJ)": -9.2, "r²SCAN-D4": -8.7, "ωB97M(2)": -12.1, "CCSD(T)": -11.6}, "spread_across_methods_in_powers_of_ten": 3.4, "in_ωB97M-V": {"set_by": "the saddle", "ΔH_kJ_per_mol": 125, "log10_of_the_prefactor_of_exp(−ΔH/RT)_per_s": 2.7}}, "300 °C": {"log10_of_the_rate_per_s": {"ωB97M-V": -8.7, "PBE0-D3(BJ)": -7.2, "r²SCAN-D4": -6.7, "ωB97M(2)": -9.5, "CCSD(T)": -9.1}, "spread_across_methods_in_powers_of_ten": 2.8, "in_ωB97M-V": {"set_by": "the saddle", "ΔH_kJ_per_mol": 126, "log10_of_the_prefactor_of_exp(−ΔH/RT)_per_s": 2.8}}, "400 °C": {"log10_of_the_rate_per_s": {"ωB97M-V": -7.0, "PBE0-D3(BJ)": -5.7, "r²SCAN-D4": -5.3, "ωB97M(2)": -7.7, "CCSD(T)": -7.3}, "spread_across_methods_in_powers_of_ten": 2.4, "in_ωB97M-V": {"set_by": "the saddle", "ΔH_kJ_per_mol": 127, "log10_of_the_prefactor_of_exp(−ΔH/RT)_per_s": 2.9}}}, "species": [{"species": "TiCp(OMe)3", "name": "(cyclopentadienyl)trimethoxotitanium", "formula": "C8H14O3Ti", "spin": "singlet", "starts_relaxed": {"by the learned potential": 32, "by DFT, until clearly higher": 3}, "in_PBE0-D3(BJ)": {"bonds_to_the_centre": [{"ligand": "Cp", "count": 1, "binds": "by 5 of its 5 possible donor atoms", "distances_Å": {"Ti–C": [2.373, 2.377, 2.378, 2.394, 2.395]}, "sum_of_those_bonds'_orders": 1.08, "ligand's_intrinsic_charge_e": -0.35}, {"ligand": "OMe", "count": 2, "distances_Å": {"Ti–O": 1.797}, "bond_order": 0.99, "relaxed_force_constant_N_per_m": 343, "ligand's_intrinsic_charge_e": -0.34}, {"ligand": "OMe", "count": 1, "distances_Å": {"Ti–O": 1.812}, "bond_order": 0.95, "relaxed_force_constant_N_per_m": 296, "ligand's_intrinsic_charge_e": -0.37}], "angles_degrees": {"Cp–Ti–O": [114, 115], "O–Ti–O": [103, 104, 106]}, "centre's_charge_e": {"intrinsic": 1.43, "Bader": 2.19}, "dipole_moment_D": 1.84, "highest_filled_level_eV": -6.84, "orbital_gap_eV": 6.23, "zero_point_energy_kJ_per_mol": 551.2, "entropy_at_298_K_J_per_mol_K": 526, "strongest_harmonic_infrared_bands_[cm⁻¹,km/mol]": [[828, 175], [1164, 228], [1189, 263], [1200, 642], [2984, 276]], "atoms_Å": "Ti 0.000 0.000 0.000; C -1.685 -0.288 1.652; C -1.813 -1.350 0.737; C -2.171 -0.810 -0.513; C -2.291 0.590 -0.363; C -1.992 0.911 0.969; H -1.383 -0.371 2.685; H -1.613 -2.390 0.940; H -2.302 -1.366 -1.429; H -2.526 1.293 -1.147; H -1.959 1.905 1.388; C -0.161 0.617 -3.009; O 0.304 0.386 -1.728; H 0.024 1.656 -3.305; H -1.239 0.426 -3.092; H 0.353 -0.037 -3.722; C 0.858 2.223 1.946; O 0.867 1.266 0.948; H 0.134 1.983 2.735; H 0.606 3.210 1.541; H 1.848 2.292 2.409; C 1.429 -2.254 1.358; O 1.006 -1.479 0.290; H 2.120 -3.027 1.005; H 1.951 -1.648 2.109; H 0.588 -2.756 1.855"}}, {"species": "NH3", "name": "ammonia", "formula": "H3N", "smiles": "N", "spin": "singlet"}, {"species": "Ti(NH2)(OMe)3", "name": "amidotrimethoxotitanium", "formula": "C3H11NO3Ti", "spin": "singlet", "starts_relaxed": {"by the learned potential": 32, "by DFT, until clearly higher": 3}, "in_PBE0-D3(BJ)": {"bonds_to_the_centre": [{"ligand": "NH2", "count": 1, "distances_Å": {"Ti–N": 1.893}, "bond_order": 1.03, "relaxed_force_constant_N_per_m": 325, "ligand's_intrinsic_charge_e": -0.36}, {"ligand": "OMe", "count": 3, "distances_Å": {"Ti–O": 1.789}, "bond_order": 0.97, "relaxed_force_constant_N_per_m": 341, "ligand's_intrinsic_charge_e": -0.37}], "angles_degrees": {"N–Ti–O": [109, 110], "O–Ti–O": [108, 114]}, "centre's_charge_e": {"intrinsic": 1.48, "Bader": 2.29}, "dipole_moment_D": 0.88, "highest_filled_level_eV": -7.05, "orbital_gap_eV": 6.4, "zero_point_energy_kJ_per_mol": 392.8, "entropy_at_298_K_J_per_mol_K": 493, "strongest_harmonic_infrared_bands_[cm⁻¹,km/mol]": [[627, 208], [1171, 263], [1194, 960], [3005, 306], [3075, 209]], "atoms_Å": "Ti 0.000 0.000 0.000; N 0.771 -0.791 -1.537; H 0.488 -0.600 -2.487; H 1.424 -1.560 -1.521; C 0.264 -1.419 2.698; O 0.067 -1.178 1.345; H -0.695 -1.523 3.216; H 0.825 -0.603 3.168; H 0.828 -2.347 2.834; C -2.633 1.536 -0.276; O -1.647 0.567 -0.409; H -3.387 1.221 0.454; H -2.208 2.490 0.054; H -3.133 1.695 -1.236; C 2.064 2.224 0.196; O 0.959 1.432 0.487; H 2.593 1.854 -0.689; H 1.752 3.256 0.008; H 2.761 2.228 1.041"}}, {"species": "CpH", "name": "cyclopentadiene", "formula": "C5H6", "smiles": "C1=CCC=C1", "spin": "singlet"}], "run_times": ["search over shapes, conformers and spins, with the learned potential OrbMol-v2, 4 runs (4 to 26 atoms): 11 to 173 s each on 4 vCPUs (AMD EPYC, Intel Xeon).", "PBE0-D3(BJ) relaxations and vibrations, in the DFT code (26 atoms): 368 s on 16 vCPUs (AMD EPYC).", "single points in four functionals, with PBE0's charges and bond orders, in the DFT code, 2 runs (26 to 30 atoms): 86 to 212 s each on 16 vCPUs (AMD EPYC).", "PBE0-D3(BJ) relaxations and vibrations, in the DFT code, 2 runs (4 to 11 atoms): 7 to 23 s each on 4 vCPUs (AMD EPYC).", "single points in four functionals, with PBE0's charges and bond orders, in the DFT code, 2 runs (4 to 11 atoms): 15 to 40 s each on 4 vCPUs (AMD EPYC).", "PBE0-D3(BJ) relaxations and vibrations, in the DFT code (19 atoms): 376 s on 8 vCPUs (AMD EPYC).", "single points in four functionals, with PBE0's charges and bond orders, in the DFT code (19 atoms): 106 s on 8 vCPUs (AMD EPYC).", "CCSD(T) in a triple-zeta basis, and MP2 in a quadruple-zeta one, in the DFT code, 2 runs (26 to 30 atoms): 46 to 226 s each on one H200.", "CCSD(T) in a triple-zeta basis, and MP2 in a quadruple-zeta one, in the DFT code (4 atoms): 3 s on 4 vCPUs (AMD EPYC).", "CCSD(T) in a triple-zeta basis, and MP2 in a quadruple-zeta one, in the DFT code (19 atoms): 481 s on 16 vCPUs (AMD EPYC).", "CCSD(T) in a triple-zeta basis, and MP2 in a quadruple-zeta one, in the DFT code (11 atoms): 24 s on 8 vCPUs (AMD EPYC).", "search for the saddle point, with the learned potential OrbMol-v2 (30 atoms): 1,245 s on 4 vCPUs (AMD EPYC).", "PBE0-D3(BJ) saddle search and vibrations, in the DFT code (30 atoms): 200 s on 16 vCPUs (AMD EPYC)."]}